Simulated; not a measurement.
{"material": "SrSn₀.₅Ti₀.₅O₃/KNb₀.₅Sb₀.₅O₃ on SrTiO₃(001)", "family": "junctions of perovskite oxides", "design": {"substrate": "SrTiO3", "face": "001", "first": "SrSn0.5Ti0.5O3", "second": "KNb0.5Sb0.5O3"}, "junction": "SrSn₀.₅Ti₀.₅O₃/KNb₀.₅Sb₀.₅O₃ on SrTiO₃(001)", "structure": "perovskite", "substrate": "SrTiO₃", "face": "(001)", "method": {"program": "dft", "version": "0.2.0 for most permittivities and relaxations of superlattices", "settings": "PAW at 520 eV. Each layer is relaxed in r²SCAN as a strained bulk crystal. Its band edges are those of a dielectric-dependent hybrid, which is PBE0 with its share of exact exchange set once to the inverse of the layer's electronic permittivity in r²SCAN. r²SCAN adds the shifts from a finer k-mesh and from spin–orbit coupling. The potentials at the atoms of an r²SCAN superlattice line up the two layers, whose middles are held while the interfaces relax, and the barriers are the mean of its two interfaces'."}, "check_against_measurements": {"summary": "The barrier for holes was compared with five measured junctions (Schafranek et al., 2011; Treske et al., 2015; Baniecki et al., 2017; Kim et al., 2019; Hoffmann et al., 2026), which are too few for a verdict. Two of the five are photoemission values that their authors think 0.3 and 0.4 eV too small, and two more junctions were left out since laboratories disagree. Its mean error was 0.58 eV in a value, more than the measured values' mean size of 0.34 eV, and 0.43 eV in a change between two junctions, which beats predicting no change (0.73 eV) only through one of the five. Two barriers calculated as 1.1 eV were measured as 0.16 and 0.30 eV, and one calculated as −0.54 eV as 0.15 eV. HSE06, which hadn't been chosen beforehand, did better on the same five, with 0.37 eV in a value and 0.16 eV in a change. The barrier for electrons did worse than predicting no change, with a mean error of 1.2 eV on six junctions, whose values were derived from valence offsets and gaps, or from tunnelling fits that their authors call underestimates (Kim et al., 2017 and 2019; Cho et al., 2021). Alloys and the gaps are unchecked.", "properties": {"barrier for holes": {"bar": "missed, with too few cases, an error in a change of 0.43 eV, against a bar of 0.35 and 0.73 for predicting no change, and an error in a value of 0.58 eV, against a bar of 0.17", "least_change_taken_as_resolved": "0.75 eV"}}, "failed": {"barrier for electrons": "an error in a change of 0.83 eV, against a bar of 0.13 and 0.27 for predicting no change"}}, "warnings": "An alloy is one small ordered cell, the interfaces are undoped, and the atoms don't vibrate. Whether a layer could be grown, or would relax its strain, separate or take another structure, is untested. Each bulk layer keeps a centre of inversion, so a ferroelectric is calculated unpolarised. The superlattice's free planes can polarise. In five junctions with a titanate, barring their moves in the plane changed the r²SCAN line-up by up to 0.05 eV. Relaxed in the DFT code's r²SCAN, eleven alloys' lattice constants lay from 0.1% below to 0.8% above the interpolated ones, so an alloy's strains can be out by that much. Two B cations in equal amounts are in rock-salt order, whose gap may be far from a random alloy's. The layers share an AO plane at one interface and a BO₂ plane at the other, and the barriers are the mean of the two. Those planes leave no charge even where the cations' valences differ, so any electron gas is left out.", "definitions": "The barrier for electrons is the second layer's conduction edge less the first's, and that for holes is the first's valence edge less the second's. Of the four methods, the last is the result, and the only one that the check against measurements speaks of. The substrate only sets the lattice in the plane. Strain is positive under tension, against a lattice that in an alloy is interpolated linearly between calculated ones.", "barriers_from_the_first_layer_into_the_second_eV": {"r²SCAN": {"electrons": -0.411, "holes": 0.085}, "HSE06": {"electrons": -0.533, "holes": 0.114}, "dielectric-dependent hybrid": {"electrons": -0.504, "holes": 0.153}, "that hybrid with spin–orbit coupling": {"electrons": -0.501, "holes": 0.15}}, "calculated_alignment": "staggered (type II)", "layers": [{"material": "SrSn₀.₅Ti₀.₅O₃", "is_an_ordered_model_of_an_alloy": true, "strains_along_the_cell_vectors_in_the_plane_percent": [-1.76, -1.76], "principal_strains_in_the_plane_percent": [-1.76, -1.76], "strain_along_the_growth_percent": 1.92, "mean_bonds_A": {"Sn–O": 2.041, "Ti–O": 1.953}, "mean_B_O_B_angles_degrees": {"in the plane": 160.3, "across the plane": 180.0}, "electronic_permittivity_r2scan": 4.53, "share_of_exact_exchange": 0.221, "orbitals_of_the_edges_r2scan": {"valence": {"O 2p": 0.997}, "conduction": {"O 2s": 0.096, "O 2p": 0.072, "Sn 5s": 0.183, "Ti 3d": 0.643}}, "gap_eV": {"r²SCAN": 3.704, "HSE06": 4.837, "dielectric-dependent hybrid": 5.309, "that hybrid with spin–orbit coupling": 5.305}, "structure_before_relaxing_A": {"symbols": ["O", "O", "O", "O", "O", "O", "O", "O", "O", "O", "O", "O", "Sn", "Ti", "Ti", "Sn", "Sr", "Sr", "Sr", "Sr"], "cell": [[5.524, 0.0, 0.0], [0.0, 5.524, 0.0], [0.0, 0.0, 8.038215]], "positions": [[1.2429, 1.5191, -0.200933], [4.0049, 1.2429, 0.200933], [1.5191, 4.2811, -0.200933], [4.2811, 4.0049, 0.200933], [0.27623, 0.0, 2.009554], [2.48577, 2.762, 2.009554], [1.5191, 1.2429, 4.220041], [4.2811, 1.5191, 3.818174], [1.2429, 4.0049, 4.220041], [4.0049, 4.2811, 3.818174], [-0.27623, 0.0, 6.028661], [3.03823, 2.762, 6.028661], [0.0, 0.0, 0.0], [2.762, 2.762, 0.0], [0.0, 0.0, 4.019108], [2.762, 2.762, 4.019108], [2.762, 0.0, 2.009554], [0.0, 2.762, 2.009554], [2.762, 0.0, 6.028661], [0.0, 2.762, 6.028661]]}, "structure_after_relaxing_A": {"symbols": ["O", "O", "O", "O", "O", "O", "O", "O", "O", "O", "O", "O", "Sn", "Ti", "Ti", "Sn", "Sr", "Sr", "Sr", "Sr"], "cell": [[5.524, 0.0, 0.0], [0.0, 5.524, 0.0], [-0.000105, 3.9e-05, 8.105382]], "positions": [[1.173847, 1.653649, 8.105172], [3.870266, 1.173962, 1.5e-05], [1.653629, 4.350077, 8.105368], [4.350047, 3.87039, 0.00021], [0.000401, 0.000408, 2.068206], [2.761546, 2.761611, 1.984485], [1.587995, 1.10841, 4.052901], [4.415682, 1.588057, 4.052676], [1.108213, 3.935982, 4.052706], [3.9359, 4.415629, 4.052481], [5.523494, -0.000369, 6.037176], [2.762349, 2.762428, 6.120897], [-0.0, -0.0, -0.0], [2.762, 2.762, 0.0], [-5.3e-05, 2e-05, 4.052691], [2.761947, 2.76202, 4.052691], [2.761871, 6.5e-05, 2.026402], [7.7e-05, 2.761955, 2.026289], [2.762024, -2.6e-05, 6.07898], [-0.000182, 2.762084, 6.079093]]}}, {"material": "KNb₀.₅Sb₀.₅O₃", "is_an_ordered_model_of_an_alloy": true, "strains_along_the_cell_vectors_in_the_plane_percent": [-1.87, -1.87], "principal_strains_in_the_plane_percent": [-1.87, -1.87], "strain_along_the_growth_percent": 0.66, "mean_bonds_A": {"Nb–O": 1.971, "Sb–O": 1.968}, "mean_B_O_B_angles_degrees": {"in the plane": 179.9, "across the plane": 180.0}, "electronic_permittivity_r2scan": 4.39, "share_of_exact_exchange": 0.228, "orbitals_of_the_edges_r2scan": {"valence": {"O 2p": 1.0}, "conduction": {"O 2s": 0.216, "O 2p": 0.115, "Nb 4d": 0.332, "Sb 5s": 0.332}}, "gap_eV": {"r²SCAN": 3.378, "HSE06": 4.417, "dielectric-dependent hybrid": 4.957, "that hybrid with spin–orbit coupling": 4.954}, "structure_before_relaxing_A": {"symbols": ["O", "O", "O", "O", "O", "O", "O", "O", "O", "O", "O", "O", "Nb", "Sb", "Sb", "Nb", "K", "K", "K", "K"], "cell": [[5.524, 0.0, 0.0], [0.0, 5.524, 0.0], [0.0, 0.0, 8.05044]], "positions": [[1.2429, 1.5191, -0.201276], [4.0049, 1.2429, 0.201276], [1.5191, 4.2811, -0.201276], [4.2811, 4.0049, 0.201276], [0.276179, 0.0, 2.01261], [2.485821, 2.762, 2.01261], [1.2429, 1.5191, 4.226496], [4.0049, 1.2429, 3.823944], [1.5191, 4.2811, 4.226496], [4.2811, 4.0049, 3.823944], [-0.276179, 0.0, 6.03783], [3.038179, 2.762, 6.03783], [0.0, 0.0, 0.0], [2.762, 2.762, 0.0], [0.0, 0.0, 4.02522], [2.762, 2.762, 4.02522], [2.762, 0.0, 2.01261], [0.0, 2.762, 2.01261], [2.762, 0.0, 6.03783], [0.0, 2.762, 6.03783]]}, "structure_after_relaxing_A": {"symbols": ["O", "O", "O", "O", "O", "O", "O", "O", "O", "O", "O", "O", "Nb", "Sb", "Sb", "Nb", "K", "K", "K", "K"], "cell": [[5.524, 0.0, 0.0], [0.0, 5.524, 0.0], [-0.00164, 0.0, 8.012578]], "positions": [[1.379662, 1.382944, 8.012731], [4.141054, 1.381322, -0.000164], [1.381306, 4.142678, 8.012742], [4.142698, 4.141056, -0.000153], [0.000205, 1.4e-05, 2.004129], [2.760975, 2.762014, 2.00216], [1.378234, 1.380678, 4.006125], [4.142482, 1.379056, 4.006442], [1.379879, 4.144944, 4.006136], [4.144126, 4.143322, 4.006453], [5.522155, -1.4e-05, 6.008449], [2.761385, 2.761986, 6.010418], [-0.0, 0.0, 0.0], [2.762, 2.762, -0.0], [-0.00082, 0.0, 4.006289], [2.76118, 2.762, 4.006289], [2.762148, 0.000395, 2.003129], [-0.000968, 2.762395, 2.00316], [2.760212, -0.000395, 6.009449], [-0.000672, 2.761605, 6.009417]]}}], "superlattice": {"thicknesses_A": {"KNb₀.₅Sb₀.₅O₃": 22.0, "SrSn₀.₅Ti₀.₅O₃": 26.3}, "atoms_held": [1, 3, 6, 8, 11, 14, 17, 20, 23, 26, 29, 31, 34, 36, 39, 42, 45, 48, 51, 53, 56, 59, 63, 66, 70, 73, 76, 79, 82, 85, 89, 92, 95, 98, 102, 105, 108, 111, 115, 118], "structure_before_relaxing_A": {"symbols": ["O", "O", "O", "O", "O", "O", "O", "O", "O", "O", "O", "O", "O", "O", "O", "O", "O", "O", "O", "O", "O", "O", "O", "O", "O", "O", "O", "O", "O", "O", "O", "O", "O", "Nb", "Nb", "Nb", "Sb", "Sb", "Sb", "Sb", "Sb", "Nb", "Nb", "Nb", "K", "K", "K", "K", "K", "K", "K", "K", "K", "K", "K", "O", "O", "O", "O", "O", "O", "O", "O", "O", "O", "O", "O", "O", "O", "O", "O", "O", "O", "O", "O", "O", "O", "O", "O", "O", "O", "O", "O", "O", "O", "O", "O", "O", "O", "O", "O", "O", "O", "O", "Sn", "Sn", "Sn", "Ti", "Ti", "Ti", "Ti", "Ti", "Ti", "Ti", "Sn", "Sn", "Sn", "Sr", "Sr", "Sr", "Sr", "Sr", "Sr", "Sr", "Sr", "Sr", "Sr", "Sr", "Sr", "Sr"], "cell": [[5.524, 0.0, 0.0], [0.0, 5.524, 0.0], [-0.004851, 0.000127, 48.377081]], "positions": [[1.381302, 1.382944, 0.000153], [1.379662, 1.382944, 8.012731], [1.378022, 1.382944, 16.025309], [4.139414, 1.381322, 8.012414], [4.137774, 1.381322, 16.024992], [1.382946, 4.142678, 0.000164], [1.381306, 4.142678, 8.012742], [1.379666, 4.142678, 16.02532], [4.141058, 4.141056, 8.012425], [4.139418, 4.141056, 16.025003], [0.000205, 1.4e-05, 2.004129], [5.522565, 5.524014, 10.016707], [5.520925, 5.524014, 18.029285], [2.760975, 2.762014, 2.00216], [2.759335, 2.762014, 10.014738], [2.757695, 2.762014, 18.027316], [1.378234, 1.380678, 4.006125], [1.376594, 1.380678, 12.018703], [1.374954, 1.380678, 20.031281], [4.142482, 1.379056, 4.006442], [4.140842, 1.379056, 12.01902], [4.139202, 1.379056, 20.031598], [1.379879, 4.144944, 4.006136], [1.378239, 4.144944, 12.018714], [1.376599, 4.144944, 20.031292], [4.144126, 4.143322, 4.006453], [4.142486, 4.143322, 12.019031], [4.140846, 4.143322, 20.031609], [5.522155, 5.523986, 6.008449], [5.520515, 5.523986, 14.021027], [2.761385, 2.761986, 6.010418], [2.759745, 2.761986, 14.022996], [2.758105, 2.761986, 22.035574], [-0.0, 0.0, 0.0], [5.52236, 5.524, 8.012578], [5.52072, 5.524, 16.025156], [2.76036, 2.762, 8.012578], [2.75872, 2.762, 16.025156], [5.52318, 5.524, 4.006289], [5.52154, 5.524, 12.018867], [5.5199, 5.524, 20.031445], [2.76118, 2.762, 4.006289], [2.75954, 2.762, 12.018867], [2.7579, 2.762, 20.031445], [2.762148, 0.000395, 2.003129], [2.760508, 0.000395, 10.015707], [2.758868, 0.000395, 18.028285], [5.523032, 2.762395, 2.00316], [5.521392, 2.762395, 10.015738], [5.519752, 2.762395, 18.028316], [2.760212, 5.523605, 6.009449], [2.758572, 5.523605, 14.022027], [5.523328, 2.761605, 6.009417], [5.521688, 2.761605, 14.021995], [5.520048, 2.761605, 22.034573], [1.169416, 1.65362, 24.060725], [1.169311, 1.653659, 32.166107], [1.169206, 1.653698, 40.271489], [3.86573, 1.173972, 24.06095], [3.865625, 1.174011, 32.166332], [3.86552, 1.17405, 40.271714], [3.870266, 1.173962, 1.5e-05], [1.649198, 4.350048, 24.060921], [1.649093, 4.350087, 32.166303], [1.648988, 4.350126, 40.271685], [4.345511, 3.8704, 24.061145], [4.345406, 3.870439, 32.166527], [4.345301, 3.870478, 40.271909], [4.350047, 3.87039, 0.00021], [5.519865, 0.000418, 26.129141], [5.51976, 0.000457, 34.234523], [5.519655, 0.000496, 42.339905], [2.75701, 2.761621, 26.04542], [2.756905, 2.76166, 34.150802], [2.7568, 2.761699, 42.256184], [1.583459, 1.10842, 28.113836], [1.583354, 1.108459, 36.219218], [1.583249, 1.108498, 44.3246], [4.411146, 1.588067, 28.113611], [4.411041, 1.588106, 36.218993], [4.410936, 1.588145, 44.324375], [1.103677, 3.935992, 28.113641], [1.103572, 3.936031, 36.219023], [1.103467, 3.93607, 44.324405], [3.931364, 4.415639, 28.113416], [3.931259, 4.415678, 36.218798], [3.931154, 4.415717, 44.32418], [5.519063, 5.523602, 21.992729], [5.518958, 5.523641, 30.098111], [5.518853, 5.52368, 38.203493], [5.518748, 5.523719, 46.308875], [2.757813, 2.762438, 30.181832], [2.757708, 2.762477, 38.287214], [2.757603, 2.762516, 46.392596], [5.519464, 5.52401, 24.060935], [5.519359, 5.524049, 32.166317], [5.519254, 5.524088, 40.271699], [2.757464, 2.76201, 24.060935], [2.757359, 2.762049, 32.166317], [2.757254, 2.762088, 40.271699], [2.762, 2.762, -0.0], [5.519411, 5.52403, 28.113626], [5.519306, 5.524069, 36.219008], [5.519201, 5.524108, 44.32439], [2.757411, 2.76203, 28.113626], [2.757306, 2.762069, 36.219008], [2.757201, 2.762108, 44.32439], [2.757335, 7.5e-05, 26.087337], [2.75723, 0.000114, 34.192719], [2.757125, 0.000153, 42.298101], [5.519541, 2.761965, 26.087224], [5.519436, 2.762004, 34.192606], [5.519331, 2.762043, 42.297988], [2.757593, 5.523945, 22.034533], [2.757488, 5.523984, 30.139915], [2.757383, 5.524023, 38.245297], [2.757278, 5.524062, 46.350679], [5.519282, 2.762094, 30.140028], [5.519177, 2.762133, 38.24541], [5.519072, 2.762172, 46.350792]]}, "structure_after_relaxing_A": {"symbols": ["O", "O", "O", "O", "O", "O", "O", "O", "O", "O", "O", "O", "O", "O", "O", "O", "O", "O", "O", "O", "O", "O", "O", "O", "O", "O", "O", "O", "O", "O", "O", "O", "O", "Nb", "Nb", "Nb", "Sb", "Sb", "Sb", "Sb", "Sb", "Nb", "Nb", "Nb", "K", "K", "K", "K", "K", "K", "K", "K", "K", "K", "K", "O", "O", "O", "O", "O", "O", "O", "O", "O", "O", "O", "O", "O", "O", "O", "O", "O", "O", "O", "O", "O", "O", "O", "O", "O", "O", "O", "O", "O", "O", "O", "O", "O", "O", "O", "O", "O", "O", "O", "Sn", "Sn", "Sn", "Ti", "Ti", "Ti", "Ti", "Ti", "Ti", "Ti", "Sn", "Sn", "Sn", "Sr", "Sr", "Sr", "Sr", "Sr", "Sr", "Sr", "Sr", "Sr", "Sr", "Sr", "Sr", "Sr"], "cell": [[5.524, 0.0, 0.0], [0.0, 5.524, 0.0], [-0.004851, 0.000127, 48.377081]], "positions": [[1.358272, 1.398513, -0.091207], [1.379662, 1.382944, 8.012731], [1.375223, 1.381874, 16.020471], [4.139414, 1.381322, 8.012414], [4.139793, 1.379007, 16.019842], [1.405321, 4.145312, -0.092306], [1.381306, 4.142678, 8.012742], [1.378085, 4.144654, 16.019463], [4.141058, 4.141056, 8.012425], [4.142752, 4.141743, 16.020799], [-0.001351, -0.003059, 1.993267], [5.522565, 5.524014, 10.016707], [5.520842, 5.523854, 18.031641], [2.761196, 2.761878, 1.978442], [2.759335, 2.762014, 10.014738], [2.758678, 2.76191, 18.019157], [1.379465, 1.378117, 3.984769], [1.376594, 1.380678, 12.018703], [1.449915, 1.299908, 20.064704], [4.146092, 1.381955, 3.985302], [4.140842, 1.379056, 12.01902], [4.179748, 1.415864, 20.046474], [1.376136, 4.144104, 3.986478], [1.378239, 4.144944, 12.018714], [1.337403, 4.107977, 20.046599], [4.141704, 4.148021, 3.98693], [4.142486, 4.143322, 12.019031], [4.067213, 4.223899, 20.064715], [5.52278, 5.52453, 6.002973], [5.520515, 5.523986, 14.021027], [2.760518, 2.761982, 6.008478], [2.759745, 2.761986, 14.022996], [2.758395, 2.761888, 21.998562], [0.004416, 0.022166, 0.016249], [5.52236, 5.524, 8.012578], [5.520827, 5.523854, 16.009601], [2.76036, 2.762, 8.012578], [2.758971, 2.761858, 16.031046], [5.522982, 5.524725, 4.006522], [5.52154, 5.524, 12.018867], [5.520568, 5.523912, 20.011155], [2.761237, 2.763047, 3.978291], [2.75954, 2.762, 12.018867], [2.758572, 2.761896, 20.067086], [2.76162, 0.006341, 1.964449], [2.760508, 0.000395, 10.015707], [2.758727, -0.000118, 18.012095], [5.525852, 2.7679, 1.964097], [5.521392, 2.762395, 10.015738], [5.520781, 2.761874, 18.024718], [2.760588, 5.524701, 6.001692], [2.758572, 5.523605, 14.022027], [5.522842, 2.762336, 6.001722], [5.521688, 2.761605, 14.021995], [5.520391, 2.761937, 22.103136], [1.278842, 1.552933, 24.120554], [1.169311, 1.653659, 32.166107], [1.168091, 1.65452, 40.278163], [3.92536, 1.232495, 24.071581], [3.865625, 1.174011, 32.166332], [3.864241, 1.173017, 40.279495], [4.099519, 1.340157, -0.090093], [1.590948, 4.291434, 24.071497], [1.649093, 4.350087, 32.166303], [1.650003, 4.351172, 40.278608], [4.237427, 3.970999, 24.120361], [4.345406, 3.870439, 32.166527], [4.346243, 3.868762, 40.279948], [4.162162, 4.091296, -0.091516], [5.519891, -0.000113, 26.141475], [5.51976, 0.000457, 34.234523], [5.519759, -0.000351, 42.348649], [2.757981, 2.762033, 26.060162], [2.756905, 2.76166, 34.150802], [2.755585, 2.760929, 42.270603], [1.588079, 1.106239, 28.119195], [1.583354, 1.108459, 36.219218], [1.580995, 1.101739, 44.343524], [4.414369, 1.593596, 28.112047], [4.411041, 1.588106, 36.218993], [4.416655, 1.586737, 44.341102], [1.101093, 3.930369, 28.112169], [1.103572, 3.936031, 36.219023], [1.096992, 3.93622, 44.341255], [3.927389, 4.417762, 28.119228], [3.931259, 4.415678, 36.218798], [3.930472, 4.421372, 44.339079], [5.520421, 5.523997, 21.984723], [5.519508, 5.523959, 30.10002], [5.518853, 5.52368, 38.203493], [5.51506, 5.516605, 46.354837], [2.757645, 2.762053, 30.188038], [2.757708, 2.762477, 38.287214], [2.755626, 2.754527, 46.395347], [5.52016, 5.523958, 24.065851], [5.519359, 5.524049, 32.166317], [5.518698, 5.523822, 40.27414], [2.758139, 2.761955, 24.119756], [2.757359, 2.762049, 32.166317], [2.756754, 2.761954, 40.278261], [2.770842, 2.792084, 0.036288], [5.519733, 5.524007, 28.110045], [5.519306, 5.524069, 36.219008], [5.517847, 5.523276, 44.324018], [2.757746, 2.762013, 28.12674], [2.757306, 2.762069, 36.219008], [2.756862, 2.761199, 44.346357], [2.758003, 1.6e-05, 26.077534], [2.75723, 0.000114, 34.192719], [2.756488, -1.1e-05, 42.310909], [5.519975, 2.76199, 26.074804], [5.519436, 2.762004, 34.192606], [5.518157, 2.761026, 42.31078], [2.758356, 5.523868, 22.12828], [2.757533, 5.524023, 30.141848], [2.757383, 5.524023, 38.245297], [2.757591, 5.528106, 46.390993], [5.519532, 2.762102, 30.13983], [5.519177, 2.762133, 38.24541], [5.522701, 2.76686, 46.390805]]}}, "run_times": ["r²SCAN relaxation of a strained layer in the DFT code, 4 runs (20 atoms): 20 to 63 s each on 16 vCPUs (AMD EPYC, Intel Xeon).", "r²SCAN bands and permittivity of a strained layer in the DFT code, 2 runs (20 atoms): 76 to 90 s each on 16 vCPUs (AMD EPYC).", "r²SCAN, HSE06, dielectric-dependent hybrid and spin–orbit levels of a strained layer in the DFT code, 2 runs (20 atoms): 115 to 252 s each on 16 vCPUs (AMD EPYC).", "r²SCAN relaxation of the superlattice (120 atoms): 268 s on 16 vCPUs (AMD EPYC)."]}